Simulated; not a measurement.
{"formula": "BiSiSe3", "space_group": "R-3", "property": "point defect", "of": {"defect": "O on Se's site"}, "method": {"name": "HSE06 supercell at one k-point, with the atoms held where r²SCAN+rVV10 left them after a search in PBEsol, and corrected for its size", "program": "VASP 6.6.1, with our DFT code for the band gap and the permittivities, and pydefect 0.10.1 for the correction"}, "notes": ["Charges from +2 to −2 were calculated, in a supercell of 50 atoms whose images lie 10.4 Å apart. There, at one mean-value k-point, away from Γ, VASP relaxed 17 defect structures with PBEsol, and then, with r²SCAN+rVV10, the best at each charge that the defect held. A relaxation stops, often at its first step in the second functional, once it is predicted to gain under 4 meV more in the first or 8 meV in the second, and that gain is counted. One that runs out of steps may have up to 50 meV left. The size correction (after Kumagai and Oba) uses a static permittivity of 7 to 29 by axis.", "An electron that might trap itself beside it wasn't sought. Only the nearest neighbours are listed, so longer bonds may be left out.", "The remaining notes are on the crystal's structure and ground state.", "The ground state's two gaps alone don't show whether spin–orbit coupling has inverted the bands.", "Without spin–orbit coupling, the gap in r²SCAN+rVV10 of a compound of Pb, Bi or Po can be far wider than the real one, as it is in PbTe and Bi₂Te₃.", "With spin–orbit coupling a gap in r²SCAN+rVV10 is usually too narrow, unless the bands are inverted, so it needn't be nearer the real one than the gap without."], "caution": "Some of these results are doubtful; see the notes after them.", "values": {"host_band_gap_eV": 1.3}, "structure": {"cell": {"a": 6.797, "c": 20.546}, "sites": [["Bi", "6c", 0, 0, 0.1671], ["Si", "6c", 0, 0, 0.4442], ["Se", "18f", 0.0018, 0.3207, 0.5908]], "relaxed_in": "r²SCAN+rVV10", "starting_structure": "a guess, made by putting other elements into another crystal's structure, and relaxing or resizing it with learned potentials"}, "ground_state": {"method": "r²SCAN+rVV10", "program": "our DFT code", "energy_above_hull_meV_per_atom": 0, "magnetic_order": "none"}, "notes_on_the_results": {"notes": ["VASP then ran HSE06 on two of the defect's structures and on the perfect cell, with the atoms held. Those are the states that were stable in r²SCAN or might become so, and the hybrid hasn't tested any other charge. The valence-band top is the perfect cell's highest level, moved by r²SCAN's step from its k-point to the true top, and the gap of 1.3 eV is HSE06's by our DFT code. These values leave out spin–orbit coupling, which narrows the ground state's gap by 0.52 eV.", "As the Fermi level rises through the gap, the defect's charge seems to go from 0 to −2. (0/−2) isn't settled: at a charge of −1, its hole might trap itself in so polar a crystal, and no distortion that would trap it was calculated. Whatever that state's energy, the charges 0 and −2 cross 0.96 eV above the valence-band top and 0.34 eV below the conduction-band bottom. The charge of 0 may not be stable at all, since the state at a charge of −1 may lie lower. No positive state was found to be stable in the gap.", "Counting from the valence-band top, the study from r²SCAN+rVV10's energies, in the same gap, has (0/−2) unsettled at 0.92 eV.", "At a charge of 0, it has 1 Si at 1.65 Å, where Se had 1 Si at 2.29 Å, and lies 0.8 Å off the site. At a charge of −2, it has 1 Si at 1.61 Å, where Se had 1 Si at 2.29 Å, and lies 0.9 Å off the site, and one Bi atom has moved 0.8 Å towards the defect's site."], "on_the_method": {"known_error": "This sort of defect wasn't checked systematically, but donors' levels deeper than 0.1 eV were 0.3 eV from measured ones on average, and anion vacancies' 0.5 eV."}}, "run_times": {"this_property": ["Our DFT code, r²SCAN single point, 2 runs (10 atoms): 10 s (50 k-points) and 22 s (196 k-points) on 4 vCPUs (Intel Xeon).", "Our DFT code, r²SCAN single point with band energies, 2 runs (10 atoms, 50 k-points): 9 s (bands at 3 k-points) and 19 s (bands at 36 k-points) on 4 vCPUs.", "Our DFT code, HSE06 single point with band energies (10 atoms, 4×4×4 k-mesh, bands at 1 k-point): 2.0 min on 16 vCPUs (Intel Xeon).", "Our DFT code, r²SCAN single point with band energies (10 atoms, 81 k-points, bands at 4 k-points): 10 s on 4 vCPUs (Intel Xeon).", "Our DFT code, r²SCAN DFPT Γ-point phonons, permittivity and Born charges with their ground state (10 atoms, 98 k-points, further k-points of its own for the field's response): 97 s on 16 vCPUs (Intel Xeon).", "pydefect, finite-size charge corrections, 17 runs: 2 to 3 s each on 4 vCPUs (AMD EPYC), summing to 41 s.", "Its runs, timed or not, include those on the perfect crystal, and the semilocal search for the defect's structures."]}}